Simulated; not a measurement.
{"film": "amorphous In–Ga–Zn oxide (In:Ga:Zn = 4:1:1)", "defect": "one H in an oxygen vacancy", "method": "Plane-wave PAW DFT in VASP 6.6.1, with the potentials In_d, Ga_d_GW, Zn, O and H, at 450 eV, in a periodic amorphous cell of about 72 metal atoms, made self-consistent at the one k-point (¼, ¼, ¼). Each run begins with a rough one in PBEsol, which in a charged cell gives a BRMIX warning, as it starts from neutral atoms. Every run is a single point at a structure that r²SCAN relaxed in our DFT code, in a cell that a learned potential had quenched. A defect's structure is a minimum from a search about one site. It needn't be the lowest there, nor its charge the stable one. The cell has one defect for about 100 O, and a uniform background cancels any charge. Its O are matched to the perfect film's by the least movement, which also names any vacant site, and a distance from the defect is from the nearest of that site and its H. r²SCAN and LAK are meta-GGAs, and HSE06 is a screened hybrid. A quadrupole coupling, as NMR sees it, is C_Q = eQV_zz/h, where V_zz is the largest principal value in size of the electric field gradient at the nucleus, with the atoms at rest and no spin. η is that tensor's asymmetry, from 0 to 1, and near 1 the sign of C_Q means little. Q is 2.85783 for ²H, −25.58 for ¹⁷O, 772 for ¹¹⁵In, 107 for ⁷¹Ga and 122 for ⁶⁷Zn, in mb (Pyykkö, Mol. Phys. 116, 1328, 2018), the last good to 8%. The cores are frozen, so their polarisation is left out. The atoms described are any H, any hydroxyl's O, the nearest metal to any H on metal and, where electrons are trapped, the nearby metal or pair of metals whose spheres gain most s electrons in r²SCAN. Beside an H, those must also match the metals that hold the electrons in our DFT code. If that leaves no O or no metal, the most changed one is added, which is that within 4 Å whose 1s level the defect moves most, up or down. In, Ga and Zn count as bonded to O within 2.65, 2.35 and 2.5 Å, and to H within 2.45, 2.2 and 2.25, and H to O within 1.3.", "film's_making": "The film is modelled by 7 cubic, periodic and stoichiometric cells of 174 atoms, with no surface and no hydrogen of their own. A learned potential cooled each from a melt, at 10 K/ps from 1,900 to 700 K, at no pressure. 1 more of this film's cells was dropped for beginning to crystallise. r²SCAN relaxed the cells to zero pressure, though a cube keeps a shear stress of about 1 GPa, and aged them: it put a vacancy (neutral, and +2) or a proton at each O, or a hydride beside each metal atom, relaxed, undid that and relaxed again, and kept any form that was over 0.04 eV lower with no O–O or metal–metal bond. A wider search can still find lower ones. A sputtered or ALD film isn't made so, and its structure may differ.", "known_errors": "Against PySCF's r²SCAN with all electrons in 11 small molecules, the gradients at In, Ga and Zn were on average 10 to 12% too small with the usual potentials, and 2 to 4% with semicore ones, which free the next s and p shells. With either they were about 4% too small at O, and 3% too large at H. In four cells of amorphous InGaZnO₄, semicore potentials raised In's by 10%, Ga's by 9% and Zn's by 4%. No value here is corrected for that. In five defects' cells with the usual potentials, a cutoff of 600 eV or four k-points moved an element's in r²SCAN by under 1% on average. No larger cell was tried, and no second code has repeated a film.", "lab_check": "Against seven measured couplings of Zn, Ga and O in crystalline oxides and hydroxides, r²SCAN's median miss was 20%, which misses our bar of 15%, LAK's 20% and HSE06's 18%. r²SCAN's were 20 to 26% too small at three Ga, 43% at the one Zn, and up to 17% too large at three O. With semicore potentials, which we tried afterwards, its median miss was 18%. We found none at In or H, or in a film.", "series": "Quadrupole couplings: single H atoms in oxygen vacancies in amorphous In–Ga–Zn oxide (In:Ga:Zn = 4:1:1)", "cell": {"name": "cell 7, site 106", "atoms_with_no_defect": "In48 Ga12 Zn12 O102", "side_Å": 13.24, "film's_density_g/cm³": 6.37}, "charge": "−1", "hydrogen_is": "H on metal", "metals_about_the_vacant_site_in_the_perfect_film": "In3", "atoms_within_4_Å_of_the_defect_or_described_below,_by_their_numbers_in_this_cell,_xyz_in_Å": "the vacant site: -0.20 -0.27 -1.14; H 173: 0.00 0.00 0.00; In 19: 1.19 0.02 -1.38; In 16: -1.75 0.42 0.24; O 122: 0.26 -0.79 2.31; In 18: 0.03 -2.05 -3.00; O 115: -1.08 2.34 0.67; O 72: -2.91 -0.38 -1.41; O 113: -2.10 -1.57 0.98; O 93: 2.84 -0.01 0.00; O 156: 1.37 2.12 -1.62; In 32: 2.17 -0.07 2.17; O 100: 1.43 1.85 2.11; In 43: -0.59 -2.65 2.01; O 135: -1.44 -3.39 -1.85; O 96: -1.58 -1.07 -4.20; Zn 62: -0.41 2.34 2.57; O 132: -0.93 2.28 -3.47; In 27: -3.04 -2.43 -0.65; Ga 51: 0.12 3.28 -2.33; O 79: 0.60 -3.68 0.53; O 74: -3.62 0.91 1.27", "about_this_form": ["A wider search in r²SCAN has since found a lower form at this site and charge.", "Its H is bonded as at charge +1, and metals nearby trap the two further electrons. Except in Ga-rich films with no In, such forms nearly always lie over their site's form at +1 in HSE06, even with the Fermi level at the conduction edge.", "The film doesn't go back once this defect is undone, so its changes include a lasting rearrangement."], "nuclei": [{"nucleus": "²H of atom 173", "is": "an H on metal", "neighbours_(and_how_many_O_each_metal_has)": "In at 1.82 Å (4 O), In at 1.82 Å (2 O); nearest O at 2.45 and 2.66 Å", "C_Q_MHz": {"r²SCAN": 0.081, "LAK": 0.084, "HSE06": 0.083}, "η": {"r²SCAN": 0.17, "LAK": 0.17, "HSE06": 0.17}}, {"nucleus": "¹⁷O of atom 100", "is": "the most changed O within 4 Å", "neighbours_(and_how_many_O_each_metal_has)": "Zn at 1.96 Å (5 O), In at 2.04 Å (5 O), In at 2.06 Å (6 O)", "from_the_defect_Å": 3.15, "in_the_perfect_film": "In at 2.11 Å (6 O), Zn at 2.11 Å (5 O), In at 2.16 Å (5 O), In at 2.18 Å (6 O)", "moved_from_there_Å": 0.24, "in_the_perfect_film_in_r²SCAN": {"C_Q_MHz": -1.59, "η": 0.33}, "C_Q_MHz": {"r²SCAN": 5.47, "LAK": 5.04, "HSE06": 5.7}, "η": {"r²SCAN": 0.27, "LAK": 0.28, "HSE06": 0.28}}, {"nucleus": "¹¹⁵In of atom 16", "is": "the nearest metal to an H on metal", "neighbours": "O at 2.07, 2.15, 2.18 and 2.19 Å; H at 1.82 Å; nearest metal Zn at 2.88 Å", "from_the_defect_Å": 1.82, "in_the_perfect_film": "O at 2.09, 2.13, 2.17, 2.19, 2.21 and 2.26 Å; nearest metal Ga at 2.99 Å", "moved_from_there_Å": 0.54, "in_the_perfect_film_in_r²SCAN": {"C_Q_MHz": 139, "η": 0.6}, "C_Q_MHz": {"r²SCAN": 346, "LAK": 343, "HSE06": 362}, "η": {"r²SCAN": 0.28, "LAK": 0.27, "HSE06": 0.31}}, {"nucleus": "¹¹⁵In of atom 19", "is": "a metal with a share of the trapped electrons", "neighbours": "O at 2.12 and 2.16 Å; H at 1.82 Å; nearest metal In at 2.86 Å", "from_the_defect_Å": 1.44, "in_the_perfect_film": "O at 2.08, 2.09, 2.13, 2.16 and 2.22 Å; nearest metal In at 3.01 Å", "moved_from_there_Å": 1.72, "s_electrons_gained_in_r²SCAN": 0.22, "in_the_perfect_film_in_r²SCAN": {"C_Q_MHz": -163, "η": 0.74}, "C_Q_MHz": {"r²SCAN": -304, "LAK": -318, "HSE06": -323}, "η": {"r²SCAN": 0.7, "LAK": 0.66, "HSE06": 0.65}}, {"nucleus": "¹¹⁵In of atom 18", "is": "a metal with a share of the trapped electrons", "neighbours": "O at 2.19, 2.21, 2.24, 2.30 and 2.42 Å; nearest metal In at 2.86 Å", "from_the_defect_Å": 2.58, "in_the_perfect_film": "O at 2.12, 2.13, 2.22, 2.23, 2.28 and 2.41 Å; nearest metal In at 3.13 Å", "moved_from_there_Å": 0.49, "s_electrons_gained_in_r²SCAN": 0.1, "in_the_perfect_film_in_r²SCAN": {"C_Q_MHz": 136, "η": 0.52}, "C_Q_MHz": {"r²SCAN": 228, "LAK": 232, "HSE06": 240}, "η": {"r²SCAN": 0.89, "LAK": 0.93, "HSE06": 0.89}}], "other_atoms_within_4_Å": {"columns": "the atom (and its neighbours), its distance from the defect in Å, C_Q in MHz in the perfect film in r²SCAN, the same here in r²SCAN, LAK and HSE06, and η here in r²SCAN", "rows": ["O 122 (In3) 2.45 -2.46 3.60 3.36 3.78 0.59", "O 115 (InGaZn, was In2GaZn) 2.66 2.84 5.04 4.71 5.20 0.25", "O 72 (In4) 2.72 1.65 -2.37 -2.23 -2.53 0.61", "O 113 (In3Zn) 2.79 2.58 2.77 -2.63 2.98 0.95", "O 93 (In3Ga) 2.84 3.22 2.30 2.12 2.39 0.85", "O 156 (In2Ga) 2.90 5.60 5.63 5.27 5.87 0.14", "In 32 (6 O) 3.07 -212 234 233 250 0.34", "In 43 (6 O) 3.37 170 -160 -159 -168 0.72", "O 135 (In4) 3.43 1.60 -1.24 -1.19 -1.28 0.27", "O 96 (In4, was In3) 3.45 5.68 3.02 2.85 3.17 0.34", "Zn 62 (5 O) 3.50 -18.3 14.6 14.8 14.9 0.38", "O 132 (In2Ga) 3.53 4.18 4.32 3.93 4.64 0.30", "In 27 (6 O) 3.60 138 197 195 207 0.72", "Ga 51 (4 O) 3.76 12.3 -10.1 -10.2 -10.5 0.75", "O 79 (In3) 3.77 5.63 5.44 5.01 5.74 0.23", "O 74 (In2Zn2) 3.95 3.07 3.79 3.60 3.95 0.48"]}, "run_times": ["r²SCAN ground state, with core levels and field gradients, in VASP, 2 runs (174 atoms): 529 to 936 s each on 16 vCPUs (AMD EPYC, Intel Xeon).", "LAK ground state, with core levels and field gradients, in VASP (174 atoms): 737 s on 16 vCPUs (Intel Xeon).", "HSE06 ground state, with core levels and field gradients, in VASP (174 atoms): 2,986 s on 16 vCPUs (AMD EPYC)."]}